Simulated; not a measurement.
{"formula": "TiV2Pt", "space_group": "P4_2/mmc", "property": "plasma frequency and Fermi velocity", "method": {"name": "r²SCAN", "program": "The DFT code and BoltzTraP2 26.3.1", "known_error": "In our tests on 28 metals, its plasma frequencies missed the measured ones by 13% in the median and were mostly too high, most of all in the magnets Fe and FeSn, at 1.7 and 2.6 times the measured."}, "notes": ["BoltzTraP2 interpolated the bands from 305 irreducible k-points. The sums over the Fermi surface are at 300 K, without spin–orbit coupling, averaged over magnetic domains. The plasma frequency is Drude's, unscreened. All electrons are taken to have one mean free path λ, which isn't calculated. Correlations that make electrons heavier are left out.", "These are the figures of the magnetic order that is given, and can change much with that order."], "caution": "The crystal's structure or ground state is in some doubt; see the notes after the results.", "values": {"plasma_frequency_eV": 3.04, "rms_fermi_velocity_1e5_m_per_s": 2.67, "resistivity_times_mean_free_path_1e-16_ohm_m2": 15.2, "lowest_plasma_frequency_eV": 2.6, "highest_plasma_frequency_eV": 3.77, "resistivity_times_mean_free_path_along_best_axis_1e-16_ohm_m2": 9.95, "resistivity_times_mean_free_path_along_worst_axis_1e-16_ohm_m2": 20.6}, "structure": {"cell": {"a": 4.852, "c": 4.888}, "sites": [["Ti", "2e", 0, 0, 0.25], ["V", "4k", 0.2508, 0.5, 0.5], ["Pt", "2c", 0, 0.5, 0]], "relaxed_in": "r²SCAN", "starting_structure": "a calculated one from the Open Quantum Materials Database"}, "ground_state": {"method": "r²SCAN", "program": "dft", "energy_above_hull_meV_per_atom": 16, "magnetic_order": "antiferromagnetic"}, "notes_on_the_results": {"notes": ["The plasma frequency is 2.60 eV in the ab plane and 3.77 along c, with a root mean square of 3.04. On their own k-mesh, these sums have 0.71 states per eV and atom at the Fermi level.", "The resistivity times λ is 20.6 × 10⁻¹⁶ Ω m² in the ab plane and 9.95 along c, with a harmonic mean of 15.2.", "The remaining notes are on the crystal's structure and ground state.", "Another structure of this formula, one from OQMD in space group Ama2, lies 8 meV per atom below the crystal.", "DFT often gives a metal weak moments that the real one lacks, so this one's may not be real."]}, "run_times": {"this_property": ["r²SCAN single point with band energies, 3 runs (8 atoms, 686 k-points, spin-polarised): from 21 s (bands at 305 k-points) to 42 s (bands at 320 k-points) on 16 vCPUs (AMD EPYC), summing to 87 s.", "BoltzTraP2, band interpolation and Boltzmann transport, 2 runs (8 atoms): 5 s (14 bands, 123 irreducible k-points) and 6 s (16 bands, 305 irreducible k-points) on 4 vCPUs (AMD EPYC).", "Together these used 24 vCPU-minutes."]}}